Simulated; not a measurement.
{"formula": "Ba6AuAs2P", "space_group": "P2_1/c", "property": "Mössbauer parameters", "of": {"nucleus": "197Au"}, "method": {"name": "r²SCAN+rVV10", "program": "dft", "known_error": "Those of linear gold(I) were 11 to 38% too small, and those of square-planar gold(III) up to 1.9 mm/s off, most of all where the measured one is near zero."}, "notes": ["Spin–orbit coupling is left out, which can move the gradients at and beside Au. In our tests it moved some heavy elements' by next to nothing, and Bi's in Bi₂Se₃ by over half.", "The line was fitted to shifts from −1.47 to +2.45 mm/s, so one outside that range may be further off.", "The remaining notes are on the crystal's structure and ground state.", "The ground state's two gaps alone don't show whether spin–orbit coupling has inverted the bands."], "caution": "The crystal's structure or ground state is in some doubt; see the notes after the results.", "values": {"sites": {"Au": {"isomer_shift_mm_per_s": null, "quadrupole_splitting_mm_per_s": -6.33, "Vzz_1e21_V_per_m2": -59.6, "asymmetry": 0.08, "Vzz_axis": "at 85° to its shortest bond (to Ba)"}}}, "structure": {"cell": {"a": 8.12, "b": 8.474, "c": 13.417, "beta": 120.26}, "sites": [["Ba", "4e", 0.1231, 0.1837, 0.436], ["Ba", "4e", 0.223, 0.6971, 0.4038], ["Ba", "4e", 0.4386, 0.0938, 0.2601], ["Au", "2a", 0, 0, 0], ["As", "4e", 0.1797, 0.0904, 0.7226], ["P", "2d", 0.5, 0, 0.5]], "relaxed_in": "r²SCAN+rVV10", "starting_structure": "a calculated one from the Alexandria database"}, "ground_state": {"method": "r²SCAN+rVV10", "program": "dft", "energy_above_hull_meV_per_atom": 91, "magnetic_order": "none"}, "notes_on_the_results": {"notes": ["The parameters are for atoms at rest. Velocities are for the γ ray of 77.3 keV. The splitting has the sign of eQVzz, for the ground level's tabulated quadrupole moment Q of +547 mb (Stone, IAEA, INDC(NDS)-0833, 2021).", "At Au the isomer shift comes out as +8.63 mm/s.", "By Löwdin's projections in the DFT code, Au's d orbitals hold 9.70 electrons, and dxy + dx²−y² − (dxz + dyz)/2 − dz² is −0.01, with z along the axis of Vzz. These counts move charge from anions to cations, so they compare only between sites with like neighbours, and to about 0.03 electron. A positive imbalance makes Vzz more positive, but uneven p orbitals, which aren't counted, often outweigh it.", "The isomer shift is against a source in Pt, from the density at the nucleus by a straight line that is fitted to the measured shifts of 12 sites. It misses those by nearly a fifth of their range, so the shift isn't given as a value.", "The remaining notes are on the crystal's structure and ground state.", "In r²SCAN+rVV10, a gap as narrow as this crystal's is often half the real one, or less."]}, "run_times": {"this_property": ["r²SCAN+rVV10 single point with electric field gradients (20 atoms, 60 k-points): 43 s on 4 vCPUs (Intel Xeon).", "r²SCAN+rVV10 single point (20 atoms, 60 k-points): 32 s on 16 vCPUs (Intel Xeon).", "Together these used 11 vCPU-minutes."]}}